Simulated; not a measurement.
{"formula": "AgMnIO6", "space_group": "P312", "property": "band gap", "method": {"name": "HSE06, without phonons or spin–orbit coupling, but for the values that name the coupling", "program": "dft", "known_error": "In our tests on 44 magnetic insulators of 3d metals, HSE06 missed the measured gap, mostly an edge of absorption, by 0.7 eV on average, and was usually too wide."}, "notes": ["Whether the gap is direct is judged in the zone of the magnetic cell, which is twice as large as the crystal's primitive cell and folds its bands.", "That is with the moments along c, and is only an estimate, since a magnet's band edges may be other states in the two methods.", "The remaining notes are on the crystal's structure and ground state.", "r²SCAN can choose the wrong magnetic order, or give one to a crystal that really has none."], "caution": "The crystal's structure or ground state is in some doubt; see the notes after the results.", "values": {"band_gap_eV": 1.94, "gap_type": "indirect", "least_direct_gap_eV": 2.09, "band_gap_with_spin_orbit_eV": 1.91}, "structure": {"cell": {"a": 5.036, "c": 5.172}, "sites": [["Ag", "1a", 0, 0, 0], ["Mn", "1d", "1/3", "2/3", 0.5], ["I", "1f", "2/3", "1/3", 0.5], ["O", "6l", 0.3751, 0.0012, 0.7036]], "relaxed_in": "r²SCAN", "starting_structure": "a calculated one, made by putting other elements into a structure from the Materials Project or the Crystallography Open Database and relaxing it with the learned potential PET-OMat"}, "ground_state": {"method": "r²SCAN", "program": "dft", "energy_above_hull_meV_per_atom": 8, "band_gap_eV": 0.82, "band_gap_with_spin_orbit_eV": 0.8, "magnetic_order": "antiferromagnetic", "kind_of_order_is_decided_in_this_method": false}, "notes_on_the_results": {"notes": ["The gap with spin–orbit coupling is HSE06's, less the 0.03 eV that the coupling takes from the gap in r²SCAN on this structure.", "The remaining notes are on the crystal's structure and ground state.", "The magnetic order is undecided, since the lowest states are too close to rank with confidence.", "The gap depends on the order: in r²SCAN and on the same k-points, another state, with a net moment of 3.0 μB per formula unit, has a gap that is 0.39 eV narrower."]}, "run_times": {"this_property": ["HSE06 single point with band energies (18 atoms, 32 k-points, bands at 3 k-points, spin-polarised): 39 s on 16 vCPUs (AMD EPYC)."]}}